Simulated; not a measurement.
{"formula": "IrCu7Zn4", "space_group": "P-1", "property": "Mössbauer parameters", "of": {"nucleus": "193Ir"}, "method": {"name": "r²SCAN", "program": "dft", "known_error": "These runs use's own PAW data, which differ from the ground state's."}, "notes": ["Spin–orbit coupling is left out, which can move the gradients at and beside Ir. In our tests it moved some heavy elements' by next to nothing, and Bi's in Bi₂Se₃ by over half."], "structure": {"cell": {"a": 4.53, "b": 5.176, "c": 6.895, "alpha": 101.04, "beta": 96.08, "gamma": 107.85}, "sites": [["Ir", "1a", 0, 0, 0], ["Cu", "1c", 0, 0.5, 0], ["Cu", "2i", 0.0011, 0.1723, 0.667], ["Cu", "2i", 0.497, 0.9129, 0.1717], ["Cu", "2i", 0.4985, 0.2459, 0.5006], ["Zn", "2i", 0.0022, 0.3245, 0.3383], ["Zn", "2i", 0.4958, 0.584, 0.8316]], "relaxed_in": "r²SCAN", "starting_structure": "a calculated one from the Alexandria database"}, "values": {"sites": {"Ir": {"isomer_shift_mm_per_s": -0.28, "quadrupole_splitting_mm_per_s": 0.88, "Vzz_1e21_V_per_m2": 5.32, "asymmetry": 0.69, "Vzz_axis": "at 30° to its shortest bond (to Zn)"}}}, "ground_state": {"method": "r²SCAN", "program": "dft", "energy_above_hull_meV_per_atom": 55, "magnetic_order": "none"}, "notes_on_the_results": {"notes": ["The parameters are for atoms at rest. Velocities are for the γ ray of 73 keV. The splitting has the sign of eQVzz, for the ground level's tabulated quadrupole moment Q of +751 mb (Stone, IAEA, INDC(NDS)-0833, 2021).", "At Ir, a coarser mesh of k-points changes the quadrupole splitting by 0.05 mm/s.", "By Löwdin's projections in the DFT code, Ir's d orbitals hold 8.52 electrons, and dxy + dx²−y² − (dxz + dyz)/2 − dz² is −0.01, with z along the axis of Vzz. These counts move charge from anions to cations, so they compare only between sites with like neighbours, and to about 0.03 electron. A positive imbalance makes Vzz more positive, but uneven p orbitals, which aren't counted, often outweigh it.", "The isomer shift is against Ir metal, from the density at the nucleus by a straight line that is fitted to the measured shifts of 7 sites. So few sites make the known error itself unsure, and five of them are complex ions, which we calculated in salts of our own choice."]}, "run_times": {"this_property": ["r²SCAN single point with electric field gradients (12 atoms, 1,232 k-points): 71 s on 16 vCPUs (Intel Xeon).", "r²SCAN single point with electric field gradients on a coarser k-mesh as a check (12 atoms, 624 k-points): 26 s on 16 vCPUs (Intel Xeon).", "r²SCAN single point (12 atoms, 624 k-points): 48 s on 16 vCPUs (AMD EPYC).", "Together these used 39 vCPU-minutes."]}}